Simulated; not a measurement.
{"formula": "RaTaF7", "space_group": "P2_1/m", "property": "electric field gradients and quadrupole couplings", "method": {"name": "r²SCAN", "program": "dft", "known_error": "In our tests on 74 crystals, 83 quadrupole couplings of various elements lay typically 10% from the measured ones, and within 25% four times in five, though small ones can be far off."}, "notes": ["The gradients are for atoms at rest. Vzz is the tensor's principal value of largest size. A coupling is the size of eQVzz/h, for the isotope's tabulated quadrupole moment Q (Stone, IAEA, INDC(NDS)-0833, 2021). A site's number counts its element's sites in the structure's order.", "Spin–orbit coupling is left out, which can move the gradients at and beside Ta. In our tests it moved some heavy elements' by next to nothing, and Bi's in Bi₂Se₃ by over half.", "We haven't compared a gradient at Ra with measurement, so the known error doesn't cover it.", "The remaining notes are on the crystal's structure and ground state.", "Nearly all the compounds of Ra from which the hull is built are copies of like elements' compounds, so a missing competing phase is likelier than usual.", "The gap of a halide in r²SCAN is typically 25 to 35% too narrow, by our tests."], "caution": "The crystal's structure or ground state is in some doubt; see the notes after the results.", "structure": {"cell": {"a": 5.047, "b": 7.655, "c": 7.154, "beta": 94.02}, "sites": [["Ra", "2e", 0.0354, 0.25, 0.3073], ["Ta", "2e", 0.4539, 0.25, 0.7822], ["F", "2e", 0.1536, 0.25, 0.935], ["F", "2e", 0.6122, 0.25, 0.0409], ["F", "2e", 0.5823, 0.25, 0.5252], ["F", "4f", 0.2026, 0.0819, 0.6476], ["F", "4f", 0.3356, 0.541, 0.2082]], "relaxed_in": "r²SCAN", "starting_structure": "a guess, made by putting other elements into another crystal's structure, with its cell estimated from like compounds, by learned potentials and a fit to DFT's volumes"}, "values": {"sites": {"Ra": {"Vzz_1e21_V_per_m2": 8.19, "asymmetry": 0.79}, "Ta": {"Vzz_1e21_V_per_m2": -8.04, "asymmetry": 0.28, "Vzz_axis": "towards a neighbouring F", "isotope": "181Ta", "quadrupole_coupling_size_MHz": 616, "highest_NQR_line_MHz": 131}, "F1": {"Vzz_1e21_V_per_m2": 8.71, "asymmetry": 0.59}, "F2": {"Vzz_1e21_V_per_m2": 9.67, "asymmetry": 0.04}, "F3": {"Vzz_1e21_V_per_m2": 8.81, "asymmetry": 0.43}, "F4": {"Vzz_1e21_V_per_m2": 8.44, "asymmetry": 0.55}, "F5": {"Vzz_1e21_V_per_m2": 8.54, "asymmetry": 0.53}}}, "ground_state": {"method": "r²SCAN", "program": "dft", "energy_above_hull_meV_per_atom": 12, "magnetic_order": "none"}, "notes_on_the_results": {"notes": ["By Löwdin's projections, Ta's d orbitals hold 2.49 electrons, and dxy + dx²−y² − (dxz + dyz)/2 − dz² is −0.02, with z along the axis of Vzz. These counts move charge from anions to cations, so they compare only between sites with like neighbours, and to about 0.03 electron. A positive imbalance makes Vzz more positive, but uneven p orbitals, which aren't counted, often outweigh it.", "The remaining notes are on the crystal's structure and ground state.", "The crystal lies 12 meV per atom above another structure of this formula, one built by analogy with a form of BaTaF₇, in space group Pa-3."]}, "run_times": {"this_property": ["r²SCAN single point with electric field gradients (18 atoms, 144 k-points): 13 s on 16 vCPUs (Intel Xeon).", "r²SCAN single point (18 atoms, 144 k-points): 22 s on 16 vCPUs (Intel Xeon).", "Together these used 9.3 vCPU-minutes."]}}